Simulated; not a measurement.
{"series": "Ti on C's site in different crystals, at a charge of +2, as a scatterer of heat", "what_changes": "the host, in order of its own conductivity", "about": "These values are gathered from the members' own records, and the series may have further members that aren't given here. A pair of members is compared in the methods that have both. The methods disagree on it if two put it in opposite orders, each by more than any stated margin, and it's otherwise too close to tell if one is within that margin. Signs are counted likewise. A percentage is null where the mean size is within the margin. Agreement between methods doesn't show that they're right.", "quantities": [{"quantity": "the thermal resistivity that 1e20 defects per cm³ add at 300 K, in m K/kW", "methods_and_checks": ["Each value is from VASP's force constants in that method, our T-matrix for one defect, and phono3py's Boltzmann equation, with our own sum over the three lowest branches. HSE06 and PBEsol take part of their force constants from r²SCAN, so the three aren't independent. Scattering by free carriers is left out, and for dopants that give them the measured added resistivity is typically four times r²SCAN's. For other impurities r²SCAN's is typically off by a factor of 1.6, either way. Both missed our pass mark of 1.5. Defects nearly always lower the conductivity, so the tally of signs says little here."], "members": [{"member": "4H-SiC", "note": "It's at 2b (0.3333, 0.6667, 0.4381). In r²SCAN the guest has moved 1.6 Å off the site of the C that it replaces, so it isn't a plain substitution, and is more like an interstitial beside a vacancy.", "r²SCAN": 4.44, "HSE06": 4.32, "PBEsol": 4.95}, {"member": "3C-SiC", "note": "In r²SCAN the guest has moved 1.4 Å off the site of the C that it replaces, so it isn't a plain substitution, and is more like an interstitial beside a vacancy.", "r²SCAN": 3.84, "HSE06": 3.81, "PBEsol": 4.41}], "agreement": {"all methods": {"on_each_member's_sign": {"agree": 2, "disagree": 0}, "on_each_pair's_order": {"agree": 1, "disagree": 0}}, "HSE06 against r²SCAN": {"on_each_member's_sign": {"agree": 2, "disagree": 0}, "on_each_pair's_order": {"agree": 1, "disagree": 0}, "mean_difference": -0.075, "mean_absolute_difference_as_percent_of_the_mean_size": 1.8, "mean_absolute_difference_in_changes_between_members_as_percent_of_their_mean_size": 15.0}, "PBEsol against r²SCAN": {"on_each_member's_sign": {"agree": 2, "disagree": 0}, "on_each_pair's_order": {"agree": 1, "disagree": 0}, "mean_difference": 0.54, "mean_absolute_difference_as_percent_of_the_mean_size": 13.0, "mean_absolute_difference_in_changes_between_members_as_percent_of_their_mean_size": 10.0}}}, {"quantity": "the fall in the conductivity, as a mean over directions, at 300 K with 1e20 defects per cm³, in per cent", "methods_and_checks": ["Each value is from VASP's force constants in that method, our T-matrix for one defect, and phono3py's Boltzmann equation, with our own sum over the three lowest branches. HSE06 and PBEsol take part of their force constants from r²SCAN, so the three aren't independent. Scattering by free carriers is left out, and for dopants that give them the measured added resistivity is typically four times r²SCAN's. For other impurities r²SCAN's is typically off by a factor of 1.6, either way. Both missed our pass mark of 1.5. Defects nearly always lower the conductivity, so the tally of signs says little here."], "members": [{"member": "4H-SiC", "note": "It's at 2b (0.3333, 0.6667, 0.4381). In r²SCAN the guest has moved 1.6 Å off the site of the C that it replaces, so it isn't a plain substitution, and is more like an interstitial beside a vacancy.", "r²SCAN": 64.7, "HSE06": 66.2, "PBEsol": 67.3}, {"member": "3C-SiC", "note": "In r²SCAN the guest has moved 1.4 Å off the site of the C that it replaces, so it isn't a plain substitution, and is more like an interstitial beside a vacancy.", "r²SCAN": 64.7, "HSE06": 66.3, "PBEsol": 67.1}], "agreement": {"margin": 1.0, "all methods": {"on_each_member's_sign": {"agree": 2, "disagree": 0}, "on_each_pair's_order": {"agree": 0, "disagree": 0, "too_close_to_tell": 1}}, "HSE06 against r²SCAN": {"on_each_member's_sign": {"agree": 2, "disagree": 0}, "on_each_pair's_order": {"agree": 0, "disagree": 0, "too_close_to_tell": 1}, "mean_difference": 1.55, "mean_absolute_difference_as_percent_of_the_mean_size": 2.4, "mean_absolute_difference_in_changes_between_members_as_percent_of_their_mean_size": null}, "PBEsol against r²SCAN": {"on_each_member's_sign": {"agree": 2, "disagree": 0}, "on_each_pair's_order": {"agree": 0, "disagree": 0, "too_close_to_tell": 1}, "mean_difference": 2.5, "mean_absolute_difference_as_percent_of_the_mean_size": 3.9, "mean_absolute_difference_in_changes_between_members_as_percent_of_their_mean_size": null}}}, {"quantity": "the guest's mean stiffness against being moved alone, as a change in per cent from that of the atom that it replaces", "methods_and_checks": ["Each value is from VASP's force constants in that method, our T-matrix for one defect, and phono3py's Boltzmann equation, with our own sum over the three lowest branches. HSE06 and PBEsol take part of their force constants from r²SCAN, so the three aren't independent. Scattering by free carriers is left out, and for dopants that give them the measured added resistivity is typically four times r²SCAN's. For other impurities r²SCAN's is typically off by a factor of 1.6, either way. Both missed our pass mark of 1.5."], "members": [{"member": "4H-SiC", "note": "It's at 2b (0.3333, 0.6667, 0.4381). In r²SCAN the guest has moved 1.6 Å off the site of the C that it replaces, so it isn't a plain substitution, and is more like an interstitial beside a vacancy.", "r²SCAN": 5.0, "HSE06": 5.0, "PBEsol": 6.0}, {"member": "3C-SiC", "note": "In r²SCAN the guest has moved 1.4 Å off the site of the C that it replaces, so it isn't a plain substitution, and is more like an interstitial beside a vacancy.", "r²SCAN": 17.0, "HSE06": 16.0, "PBEsol": 19.0}], "agreement": {"margin": 2.0, "all methods": {"on_each_member's_sign": {"agree": 2, "disagree": 0}, "on_each_pair's_order": {"agree": 1, "disagree": 0}}, "HSE06 against r²SCAN": {"on_each_member's_sign": {"agree": 2, "disagree": 0}, "on_each_pair's_order": {"agree": 1, "disagree": 0}, "mean_difference": -0.5, "mean_absolute_difference_as_percent_of_the_mean_size": 4.5, "mean_absolute_difference_in_changes_between_members_as_percent_of_their_mean_size": 8.3}, "PBEsol against r²SCAN": {"on_each_member's_sign": {"agree": 2, "disagree": 0}, "on_each_pair's_order": {"agree": 1, "disagree": 0}, "mean_difference": 1.5, "mean_absolute_difference_as_percent_of_the_mean_size": 13.6, "mean_absolute_difference_in_changes_between_members_as_percent_of_their_mean_size": 8.3}}}]}